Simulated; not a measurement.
{"formula": "Sc2RhIr", "space_group": "P4/mmm", "property": "plasma frequency and Fermi velocity", "method": {"name": "r²SCAN", "program": "The DFT code and BoltzTraP2 26.3.1", "known_error": "In our tests on 28 metals, its plasma frequencies missed the measured ones by 13% in the median and were mostly too high, most of all in the magnets Fe and FeSn, at 1.7 and 2.6 times the measured."}, "notes": ["BoltzTraP2 interpolated the bands from 13398 irreducible k-points. The sums over the Fermi surface are at 300 K, without spin–orbit coupling. The plasma frequency is Drude's, unscreened. All electrons are taken to have one mean free path λ, which isn't calculated. Correlations that make electrons heavier are left out."], "values": {"plasma_frequency_eV": 4.21, "rms_fermi_velocity_1e5_m_per_s": 6.76, "resistivity_times_mean_free_path_1e-16_ohm_m2": 20.4, "lowest_plasma_frequency_eV": 4.18, "highest_plasma_frequency_eV": 4.26, "resistivity_times_mean_free_path_along_best_axis_1e-16_ohm_m2": 20.1, "resistivity_times_mean_free_path_along_worst_axis_1e-16_ohm_m2": 20.8}, "structure": {"cell": {"a": 4.543, "c": 3.208}, "sites": [["Sc", "2e", 0, 0.5, 0.5], ["Rh", "1a", 0, 0, 0], ["Ir", "1c", 0.5, 0.5, 0]], "relaxed_in": "r²SCAN", "starting_structure": "a calculated one from the Open Quantum Materials Database"}, "ground_state": {"method": "r²SCAN", "program": "dft", "energy_above_hull_meV_per_atom": 7, "magnetic_order": "none"}, "notes_on_the_results": {"notes": ["The plasma frequency is 4.18 eV in the ab plane and 4.26 along c, with a root mean square of 4.21. On their own k-mesh, these sums have 0.25 states per eV and atom at the Fermi level.", "The resistivity times λ is 20.1 × 10⁻¹⁶ Ω m² in the ab plane and 20.8 along c, with a harmonic mean of 20.4.", "The remaining notes are on the crystal's structure and ground state.", "The crystal lies 7 meV per atom above another structure of this formula, one from the Materials Project in space group Fm-3m."]}, "run_times": {"this_property": ["r²SCAN single point with band energies, 8 runs (4 atoms, 648 k-points): from 8 s (bands at 117 k-points) to 15 s (bands at 696 k-points) on 4 vCPUs (AMD EPYC), summing to 85 s.", "r²SCAN single point with band energies, 10 runs (4 atoms, 648 k-points): from 9 s (bands at 1,640 k-points) to 13 s (bands at 2,233 k-points) on 16 vCPUs (AMD EPYC), summing to 1.9 min.", "BoltzTraP2, band interpolation and Boltzmann transport, 4 runs (4 atoms, 6 bands): from 12 s (117 irreducible k-points) to 35 s (1,815 irreducible k-points) on 4 vCPUs (AMD EPYC), summing to 75 s.", "BoltzTraP2, band interpolation and Boltzmann transport, 2 runs (4 atoms, 6 bands): 2.0 min (4,920 irreducible k-points) and 23 min (13,398 irreducible k-points) on 32 vCPUs (AMD EPYC).", "Together these used 14 vCPU-hours."]}}